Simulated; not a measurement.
{"formula": "CdGaAlTe4", "space_group": "I-4", "property": "band gap", "method": {"name": "HSE06, without phonons or spin–orbit coupling, but for the values that name the coupling", "program": "dft", "known_error": "In our tests on 150 semiconductors to which it gave 1 to 4 eV, HSE06 missed the measured gap by 0.3 eV on average, and was up to about 1 eV too narrow in ionic ones."}, "notes": ["The change that spin–orbit coupling makes to the gap is from HSE06 made self-consistent with it.", "In our tests on 16 gaps under 4 eV, HSE06 with the coupling was 0.2 eV narrower than measured on average, and it can be 1 eV narrower in an ionic crystal.", "Coordinates of k are in the reciprocal axes of the conventional cell."], "structure": {"cell": {"a": 6.183, "c": 11.738}, "sites": [["Cd", "2a", 0, 0, 0], ["Ga", "2b", 0, 0, 0.5], ["Al", "2c", 0, 0.5, 0.25], ["Te", "8g", 0.2246, 0.2471, 0.6387]], "relaxed_in": "r²SCAN+rVV10", "starting_structure": "a calculated one, made by putting other elements into a structure from the Materials Project or the Crystallography Open Database and relaxing it with the learned potential PET-OMat"}, "values": {"band_gap_eV": 1.99, "gap_type": "indirect", "valence_top_at": "Γ", "conduction_bottom_at": "zone-boundary point k = (0, 0, 1)", "least_direct_gap_eV": 2.12, "least_direct_gap_at": "Γ", "band_gap_with_spin_orbit_eV": 1.69, "least_direct_gap_with_spin_orbit_eV": 1.82}, "ground_state": {"method": "r²SCAN+rVV10", "program": "dft", "energy_above_hull_meV_per_atom": 0, "band_gap_eV": 1.56, "band_gap_with_spin_orbit_eV": 1.29, "magnetic_order": "none"}, "run_times": {"this_property": ["HSE06 single point with band energies (7 atoms, 4×4×4 k-mesh, bands at 2 k-points): 66 s on 16 vCPUs (Intel Xeon).", "HSE06 single point (7 atoms, 16 k-points): 8 s on 16 vCPUs (Intel Xeon).", "HSE06+SOC single point (7 atoms, 16 k-points): 69 s on 16 vCPUs (Intel Xeon).", "Together these used 38 vCPU-minutes."]}}